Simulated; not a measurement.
{"formula": "InGaSiF6", "space_group": "P3m1", "property": "effective masses", "method": {"name": "r²SCAN without spin–orbit coupling or phonons, as the bare bands' conductivity masses, averaged over each edge's carriers at 300 K", "program": "Our DFT code and BoltzTraP2 26.3.1", "known_error": "We have no test on bands as narrow as its holes', whose masses depend strongly on the functional, and whose real carriers often hop as small polarons, while in our tests the electrons' masses of 12 semiconductors were 8% off HSE06's."}, "notes": ["A carrier's mass is the harmonic mean over directions.", "The distance to the next band is the least at one k-point, among the states within 0.1 eV of the edge.", "Spin–orbit coupling on its heavy atoms can change the masses markedly.", "The remaining notes are on the crystal's structure and ground state.", "The gap of a halide in r²SCAN is typically 25 to 35% too narrow, by our tests."], "structure": {"cell": {"a": 5.654, "c": 5.002}, "sites": [["In", "1a", 0, 0, 0], ["Ga", "1b", "1/3", "2/3", 0.4534], ["Si", "1c", "2/3", "1/3", 0.5932], ["F", "3d", 0.5236, 0.4764, 0.7876], ["F", "3d", 0.8091, 0.1909, 0.401]], "relaxed_in": "r²SCAN", "starting_structure": "a calculated one from the Alexandria database"}, "values": {"electron_mass_mₑ": 1.6, "electron_masses_by_direction_mₑ": {"in the ab plane": 2.0, "along c": 1.2}, "electron_density_of_states_mass_mₑ": 4.0, "effective_density_of_conduction_states_at_300_K_per_cm3": 2e+20, "conduction_bottom_at": "K", "distance_to_the_next_conduction_band_eV": 0.3, "hole_mass_mₑ": 5.4, "hole_masses_by_direction_mₑ": {"in the ab plane": 4.0, "along c": 17}, "hole_density_of_states_mass_mₑ": 7.4, "effective_density_of_valence_states_at_300_K_per_cm3": 5e+20, "valence_top_at": "K", "distance_to_the_next_valence_band_eV": 0.27}, "ground_state": {"method": "r²SCAN", "program": "our DFT code", "energy_above_hull_meV_per_atom": 71, "magnetic_order": "none"}, "repeats": [{"of": "a calculation of effective masses", "report": ["Carrier masses, on the structure that our DFT code relaxed, by BoltzTraP2 on VASP's bands in r²SCAN without spin–orbit coupling, whose gap is 4.54 eV. They are averaged over the carriers in all of a band edge's valleys at 300 K, with one relaxation time.", "Electrons, whose edge lies at K: 2.07 mₑ in the ab plane and 1.21 along c, with a harmonic mean of 1.68. Their density-of-states mass, with all bands and valleys, is 4.57 mₑ. At the edge's own wavevector, the next band lies 1.21 eV higher. Among the states within 0.1 eV of the edge, that vertical distance falls to about 0.31 eV.", "Holes, whose edge lies at K: 3.96 mₑ in the ab plane and 17.3 along c, with a harmonic mean of 5.33. Their density-of-states mass, with all bands and valleys, is 7.26 mₑ. At the edge's own wavevector, the next band lies 0.40 eV lower. Among the states within 0.1 eV of the edge, that vertical distance falls to about 0.27 eV.", "Each run chooses its own uniform k-mesh, which here has 486 points, so part of any difference from another run may be the mesh's."], "run_times": {"this_calculation": ["BoltzTraP2, band interpolation and Boltzmann transport (9 atoms, 4 bands, 528 irreducible k-points): 7 s on 4 vCPUs (Intel Xeon)."]}}], "run_times": {"this_property": ["Our DFT code, r²SCAN single point with band energies (9 atoms, 80 k-points, bands at 62 k-points): 11 s on 4 vCPUs (AMD EPYC).", "Our DFT code, r²SCAN single point with band energies, 4 runs (9 atoms, 80 k-points): from 9 s (bands at 255 k-points) to 16 s (bands at 320 k-points) on 16 vCPUs (AMD EPYC), summing to 46 s.", "BoltzTraP2, band interpolation and Boltzmann transport (9 atoms, 4 bands, 528 irreducible k-points): 6 s on 4 vCPUs (Intel Xeon).", "Together these used 13 vCPU-minutes."]}}